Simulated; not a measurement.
{"formula": "ZnSn2As3", "space_group": "Cc", "property": "band gap", "method": {"name": "HSE06, without phonons or spin–orbit coupling, but for the values that name the coupling", "program": "dft", "known_error": "In our tests HSE06 closed several narrow gaps, of up to 0.3 eV, and an optical one of 0.75 eV. A zero can also be false where the real crystal has a lower symmetry."}, "values": {"band_gap_eV": 0.0, "band_gap_with_spin_orbit_eV": 0.0}, "structure": {"cell": {"a": 7.171, "b": 12.522, "c": 7.715, "beta": 111.56}, "sites": [["Zn", "4a", 0, 0.0826, 0], ["Sn", "4a", 0.0064, 0.239, 0.5041], ["Sn", "4a", 0.0154, 0.4182, 0.9906], ["As", "4a", 0.3732, 0.0856, 0.1148], ["As", "4a", 0.4024, 0.2553, 0.6309], ["As", "4a", 0.4078, 0.4317, 0.1578]], "relaxed_in": "r²SCAN+rVV10", "starting_structure": "a calculated one from the Alexandria database"}, "ground_state": {"method": "r²SCAN+rVV10", "program": "dft", "energy_above_hull_meV_per_atom": 111, "band_gap_eV": 0.0, "band_gap_with_spin_orbit_eV": 0.0, "magnetic_order": "none"}, "notes_on_the_results": {"notes": ["When HSE06 is made self-consistent with spin–orbit coupling, there is still no gap."]}, "run_times": {"this_property": ["HSE06 single point with band energies (12 atoms, 4×4×4 k-mesh, bands at 5 k-points): 67 s on 16 vCPUs (AMD EPYC).", "r²SCAN+SOC single point with band energies (12 atoms, 100 k-points, with a search for the band edges over many further k-points): 48 s on 16 vCPUs (AMD EPYC).", "HSE06+SOC single point with band energies (12 atoms, 4×4×4 k-mesh, bands at 4 k-points): 6.9 min on 32 vCPUs (AMD EPYC).", "r²SCAN single point (12 atoms, 40 k-points): 15 s on 4 vCPUs (AMD EPYC).", "r²SCAN single point (12 atoms, 294 k-points): 13 s on 16 vCPUs (AMD EPYC).", "r²SCAN single point with band energies (12 atoms, 180 k-points, bands at 215 k-points): 34 s on 16 vCPUs (AMD EPYC).", "Together these used 4.4 vCPU-hours."]}}